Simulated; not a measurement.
{"formula": "InAsS3", "space_group": "Cmc2_1", "property": "Seebeck coefficient against doping and temperature", "of": {"carriers": "holes"}, "method": {"name": "Boltzmann equation at a constant relaxation time, on r²SCAN's bands with spin–orbit coupling and without rVV10", "program": "The DFT code and BoltzTraP2 26.3.1", "known_error": "In our only tests with gaps over 1 eV in r²SCAN, on three oxides and TiCoSb, whose gaps reach 2.2 eV, it fell short of all 14 measured coefficients, typically by a third. Our checks add no k-points between the lines that a note describes, so a value can occasionally be off by several times what they show, above all where many bands cross near an edge, as in a supercell."}, "notes": ["Each mass is that of one parabolic band with as many holes and the same conductivity or Seebeck coefficient. Those are of the holes alone, and count the undoped crystal's own among them.", "While one sign of carrier conducts, the coefficient depends on how the relaxation time changes with energy, and not on its length. The second set of values has scattering in proportion to the density of states, which in doped crystals missed measurements by more, nearly always falling short, and sometimes had the wrong sign.", "Doping only moves the Fermi level in the static crystal's bands, which is crude at 10²¹ per cm³. Phonon drag and polarons are left out, and whether the crystal can be so doped or so heated isn't calculated.", "The remaining notes are on the crystal's structure and ground state.", "The gap in r²SCAN+rVV10 is typically 20 to 30% too narrow, by our tests."], "caution": "Some of these results are doubtful; see the notes after them.", "structure": {"cell": {"a": 3.692, "b": 18.704, "c": 6.313}, "sites": [["In", "4a", 0, 0.164, 0], ["As", "4a", 0, 0.3546, 0.001], ["S", "4a", 0, 0.0803, 0.3419], ["S", "4a", 0, 0.2505, 0.6501], ["S", "4a", 0, 0.4137, 0.3225]], "relaxed_in": "r²SCAN+rVV10", "starting_structure": "a calculated one from the Alexandria database"}, "values": {"net_doping_per_cm3": [1e+18, 1e+19, 1e+20, 1e+21], "seebeck_coefficient_microvolt_per_K": {"300 K": [580, 383, 196, 68], "600 K": [676, 478, 284, 109], "900 K": [659, 522, 326, 136]}, "seebeck_coefficient_with_scattering_by_density_of_states_microvolt_per_K": {"300 K": [518, 322, 144, 49], "600 K": [620, 423, 232, 86], "900 K": [469, 477, 285, 112]}, "seebeck_coefficient_by_axis_microvolt_per_K": {"a": {"300 K": [591, 393, 206, 71], "600 K": [685, 487, 292, 111], "900 K": [661, 526, 329, 135]}, "b": {"300 K": [510, 312, 126, 112], "600 K": [662, 466, 284, 161], "900 K": [314, 561, 375, 208]}, "c": {"300 K": [560, 362, 174, 50], "600 K": [648, 450, 256, 97], "900 K": [682, 504, 309, 134]}}, "conductivity_over_relaxation_time_1e18_per_ohm_m_s": {"300 K": [0.038, 0.38, 3.7, 31], "600 K": [0.034, 0.33, 3.3, 29], "900 K": [0.032, 0.3, 3.0, 27]}, "conductivity_over_relaxation_time_by_axis_1e18_per_ohm_m_s": {"a": {"300 K": [0.079, 0.79, 7.9, 75], "600 K": [0.076, 0.76, 7.6, 71], "900 K": [0.075, 0.71, 7.0, 65]}, "b": {"300 K": [0.002, 0.02, 0.14, 0.89], "600 K": [0.0012, 0.012, 0.11, 1.1], "900 K": [0.0016, 0.012, 0.11, 1.2]}, "c": {"300 K": [0.033, 0.32, 3.0, 16], "600 K": [0.023, 0.23, 2.2, 16], "900 K": [0.019, 0.19, 1.8, 15]}}, "undoped_seebeck_coefficient_microvolt_per_K": {"600 K": -286, "900 K": -208}, "undoped_seebeck_coefficient_with_scattering_by_density_of_states_microvolt_per_K": {"600 K": -796, "900 K": -534}, "undoped_seebeck_coefficient_by_axis_microvolt_per_K": {"a": {"600 K": -314, "900 K": -223}, "b": {"600 K": -984, "900 K": -666}, "c": {"600 K": 414, "900 K": 241}}, "undoped_conductivity_over_relaxation_time_1e18_per_ohm_m_s": {"600 K": 0.00018, "900 K": 0.013}, "undoped_conductivity_over_relaxation_time_by_axis_1e18_per_ohm_m_s": {"a": {"600 K": 0.00043, "900 K": 0.03}, "b": {"600 K": 5e-05, "900 K": 0.0032}, "c": {"600 K": 6.7e-05, "900 K": 0.0043}}, "undoped_carriers_of_each_sign_per_cm3": {"600 K": 1900000000000000.0, "900 K": 1.4e+17}, "fermi_level_below_the_valence_band_top_eV": {"300 K": [-0.11, -0.04, 0.03, 0.16], "600 K": [-0.27, -0.16, -0.03, 0.15], "900 K": [-0.46, -0.29, -0.1, 0.13]}, "conductivity_mass_in_electron_masses": {"300 K": [0.74, 0.74, 0.77, 0.91], "600 K": [0.84, 0.84, 0.86, 0.96], "900 K": [0.93, 0.93, 0.94, 1.0]}, "seebeck_mass_in_electron_masses": {"300 K": [2.0, 2.0, 2.0, 2.3], "600 K": [2.1, 2.1, 2.1, 2.0], "900 K": [1.9, 1.9, 1.9, 1.8]}, "highest_power_factor_over_relaxation_time_1e10_W_per_m_K2_s": {"300 K": 16, "600 K": 39, "900 K": 53}, "doping_at_that_power_factor_per_cm3": {"300 K": 6e+20, "600 K": 5e+20, "900 K": 6e+20}, "seebeck_coefficient_at_that_power_factor_microvolt_per_K": {"300 K": 93, "600 K": 155, "900 K": 173}, "with_a_coefficient_of_at_least_100_microvolt_per_K": {"highest_power_factor_over_relaxation_time_1e10_W_per_m_K2_s": {"300 K": 16}, "doping_at_that_power_factor_per_cm3": {"300 K": 4e+20}, "seebeck_coefficient_at_that_power_factor_microvolt_per_K": {"300 K": 103}}, "gap_of_these_bands_eV": 1.12}, "ground_state": {"method": "r²SCAN+rVV10", "program": "dft", "energy_above_hull_meV_per_atom": 40, "magnetic_order": "none"}, "notes_on_the_results": {"notes": ["The undoped crystal's own electrons and holes change the coefficient by 10 μV/K or more up to 10¹⁸ per cm³ at 900 K, and the second set's often at heavier doping and lower temperature too. Those values hang on the gap, and on giving electrons and holes the same relaxation time. r²SCAN usually makes a gap too narrow. HSE06 gives these bands a gap of 1.48 eV.", "The bands have a gap of 1.12 eV, against a gap of 1.14 eV without spin–orbit coupling.", "Within 0.3 eV of their top, the valence bands have maxima at a point near k = (0.2, 1, 0) (2 valleys) and at a point near k = (0.14, 0.99, 0.5) (2 valleys, 0.25 eV lower). Here k is in the reciprocal axes of the conventional cell. Valleys with a barrier of under 15 meV between them count as one. Where two bands cross, the interpolation can make the crossing look like a valley.", "The sums count the calculated bands' states within 1.2 eV of the band edges, with BoltzTraP2's limit on the Fermi function's argument (fd._FD_XMAX) set to 60. For the second set, our script finds the mean squared velocity at each energy in bins of 0.005 meV, on up to eight randomly shifted k-meshes.", "BoltzTraP2 interpolated the bands from 511 k-points that symmetry leaves distinct, and misses further points near the edges by about 1 meV. The crystal's lattice planes lie up to 9.4 Å apart, so each k-point near a band edge was put on a line of 16 across the zone, at right angles to those planes. As a check, the sums were repeated with lines of half as many, and with a Fourier series that is smoother from one line to the next, each time with other random shifts. That changes the given tables of Seebeck coefficients and conductivities by 1% or less, with a coefficient's size taken as at least 86 μV/K and at most 500.", "The undoped values hang on the gap, and the coefficient above all on the assumption that electrons and holes have the same relaxation time. At 600 K they hold only for a perfect crystal, since a real one's defects can outnumber so few carriers. At 300 K so few carriers cross the gap that they aren't given.", "The values without an axis are for grains of all orientations side by side. It can conduct under 5% as well along b as it does at best, so the coefficient there is of little use, and a few carriers of the other sign can set it.", "The highest power factor is sought among the dopings of 10¹⁷ to 10²¹ per cm³ that give the coefficient the carriers' own sign, and leave the Fermi level within 0.5 eV of the gap. At 300 K its coefficient is under 100 μV/K in size, so the carriers' own conduction of heat would leave a poor thermoelectric."]}, "run_times": {"this_property": ["r²SCAN single point, 2 runs (10 atoms): 10 s (40 k-points) and 15 s (200 k-points) on 4 vCPUs (AMD EPYC).", "r²SCAN single point with band energies, 3 runs (10 atoms, 40 k-points): from 10 s (bands at 8 k-points) to 21 s (bands at 63 k-points) on 4 vCPUs (AMD EPYC), summing to 45 s.", "r²SCAN+SOC single point with band energies, 3 runs (10 atoms, 40 k-points): from 21 s (bands at 42 k-points) to 45 s (bands at 147 k-points) on 16 vCPUs (AMD EPYC), summing to 1.8 min.", "r²SCAN+SOC single point with band energies, 2 runs (10 atoms, 40 k-points, bands at 128 k-points): 2.9 to 5.4 min each on 4 vCPUs (Intel Xeon).", "BoltzTraP2, band interpolation and Boltzmann transport, 3 runs (10 atoms, 16 bands): from 13 s to 22 s (both of those: 511 irreducible k-points) on 4 vCPUs (AMD EPYC), summing to 55 s.", "BoltzTraP2, band interpolation and search for valleys (10 atoms, 16 bands, 261 irreducible k-points): 4 s on 4 vCPUs (AMD EPYC).", "Together these used 71 vCPU-minutes."]}}